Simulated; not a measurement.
{"formula": "InAl2N3", "space_group": "Cc", "property": "orbital make-up of the electronic states", "method": {"name": "r²SCAN, with Löwdin's projections of the states", "program": "our DFT code", "known_error": "In our tests on 61 crystals, our DFT code and VASP agreed within 0.05 eV on a centre and 1 point on a share nine times in ten, but another choice of orbitals often changes a share by 10 to 60% of itself, and typically moves a centre by 0.1 eV, or by 0.3 for an early metal's d and 0.7 for a metal's p."}, "notes": ["Our DFT code projects the states on free atoms' orbitals, made orthogonal by Löwdin's method, and our own script averages over energy, so counts and shares are approximate.", "A shell's centre is the mean energy of the middle 80% of its filled states, over all its element's atoms, and its marks are the means around their 10% and 90% points. Its count includes its share of the bonds, so a formally empty shell has one too.", "What a shell has below the lowest energy that is counted, as in the 2s bands of N, O and F, is left out, so its count can be short.", "Energies are from the valence-band top, and states are counted down to −12 eV, or −17 for In 5s. A shell may have gaps between its marks, so its centre is a mean and needn't be a level. Weight in a distant band can pull a mark far out, and the centre too.", "The shares of the highest filled and the lowest empty state are means over any states that are degenerate with them. Those within 0.3 eV can differ, since a flatter band nearby can outweigh that state.", "These states are calculated without spin–orbit coupling, which would split In 5p.", "The remaining notes are on the crystal's structure and ground state.", "The gap in r²SCAN is typically 20 to 30% too narrow, by our tests."], "caution": "Some of these results are doubtful; see the notes after them.", "structure": {"cell": {"a": 5.59, "b": 9.73, "c": 5.554, "beta": 108.9}, "sites": [["In", "4a", 0, 0.0875, 0], ["Al", "4a", 0.0003, 0.4175, 0.9971], ["Al", "4a", 0.4979, 0.2444, 0.9965], ["N", "4a", 0.3524, 0.3987, 0.0962], ["N", "4a", 0.3589, 0.2309, 0.6312], ["N", "4a", 0.407, 0.0811, 0.1343]], "relaxed_in": "r²SCAN", "starting_structure": "a calculated one from the Alexandria database"}, "values": {"filled_shells": {"In 5s": {"electrons_per_atom": 0.7, "centre_eV": -5.35, "lower_mark_eV": -14.1, "upper_mark_eV": -2.2}, "In 5p": {"electrons_per_atom": 1.0, "centre_eV": -2.53, "lower_mark_eV": -5.9, "upper_mark_eV": -0.6}, "Al 3p": {"electrons_per_atom": 0.9, "centre_eV": -3.03, "lower_mark_eV": -5.7, "upper_mark_eV": -1.2}, "N 2p": {"electrons_per_atom": 4.4, "centre_eV": -2.23, "lower_mark_eV": -4.8, "upper_mark_eV": -0.5}}, "shares_within_0.3_eV_of_the_valence_band_top_percent": {"N 2p": 90, "In 5p": 5, "Al 3p": 1, "the rest": 4}, "shares_within_0.3_eV_of_the_conduction_band_bottom_percent": {"In 5s": 25, "N 2p": 17, "In 5p": 2, "Al 3p": 2, "the rest": 55}, "shares_of_the_highest_filled_state_percent": {"N 2p": 90, "In 5p": 5, "Al 3p": 1, "the rest": 4}, "shares_of_the_lowest_empty_state_percent": {"In 5s": 27, "N 2p": 12, "the rest": 61}}, "ground_state": {"method": "r²SCAN", "program": "our DFT code", "energy_above_hull_meV_per_atom": 50, "magnetic_order": "none"}, "notes_on_the_results": {"notes": ["The rest of the states lies in shells that aren't named, such as most elements' outer s, or in no orbital, as between the atoms. At the conduction-band bottom it is so large that the named shells are a poor description.", "The remaining notes are on the crystal's structure and ground state.", "Another structure of this formula, one from the Materials Project in space group Cmc2_1, lies 42 meV per atom below the crystal."]}, "run_times": {"this_property": ["Our DFT code, r²SCAN single point with density of states (12 atoms, 180 k-points, 1,584-point k-mesh for the density of states): 29 s on 16 vCPUs (AMD EPYC)."]}}